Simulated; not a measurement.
{"formula": "ZrNi4Al", "space_group": "F-43m", "property": "orbital make-up of the electronic states", "method": {"name": "r²SCAN, with Löwdin's projections of the states", "program": "our DFT code", "known_error": "In our tests on 61 crystals, our DFT code and VASP agreed within 0.05 eV on a centre and 1 point on a share nine times in ten, but another choice of orbitals often changes a share by 10 to 60% of itself, and typically moves a centre by 0.1 eV, or by 0.3 for an early metal's d and 0.7 for a metal's p."}, "notes": ["Our DFT code projects the states on free atoms' orbitals, made orthogonal by Löwdin's method, and our own script averages over energy, so counts and shares are approximate.", "A shell's centre is the mean energy of the middle 80% of its filled states, over all its element's atoms, and its marks are the means around their 10% and 90% points. Its count includes its share of the bonds, so a formally empty shell has one too.", "Energies are from the Fermi level, and states are counted down to −12 eV, or −17 for Zr 4d and Al 3p. A shell may have gaps between its marks, so its centre is a mean and needn't be a level. Weight in a distant band can pull a mark far out, and the centre too.", "Densities of states are of both spins, and are converged to about 5%, except beside narrow peaks and in dips. Those at the Fermi level are averaged over about 0.1 eV, so beside a steep edge they take in its tail.", "The rest of the states lies in shells that aren't named, such as most elements' outer s, or in no orbital, as between the atoms. Most metals' empty p shells aren't projected on, so their neighbours' counts and shares take in part of that weight."], "values": {"filled_shells": {"Zr 4d": {"electrons_per_atom": 3.2, "centre_eV": -3.1, "lower_mark_eV": -5.7, "upper_mark_eV": -0.9}, "Ni 3d": {"electrons_per_atom": 8.8, "centre_eV": -2.28, "lower_mark_eV": -3.9, "upper_mark_eV": -0.8}, "Al 3p": {"electrons_per_atom": 2.5, "centre_eV": -3.88, "lower_mark_eV": -6.4, "upper_mark_eV": -1.0}}, "states_at_the_fermi_level_per_eV_per_atom": 0.79, "mean_states_per_eV_per_atom_in_ranges_from_the_fermi_level": {"−1.5 to 0 eV": 1.43, "−0.3 to 0 eV": 0.65, "0 to 0.3 eV": 0.86, "0 to 1.5 eV": 0.63}, "shares_at_the_fermi_level_percent": {"Ni 3d": 64, "Al 3p": 12, "Zr 4d": 10, "the rest": 14}, "states_at_the_fermi_level_per_eV_per_atom_of_its_element": {"Zr 4d": 0.45, "Ni 3d": 0.76, "Al 3p": 0.57}}, "structure": {"cell": {"a": 6.735}, "sites": [["Zr", "4a", 0, 0, 0], ["Ni", "16e", 0.6242, 0.6242, 0.6242], ["Al", "4c", 0.25, 0.25, 0.25]], "relaxed_in": "r²SCAN", "starting_structure": "a calculated one from the Alexandria database"}, "ground_state": {"method": "r²SCAN", "program": "our DFT code", "energy_above_hull_meV_per_atom": 48, "magnetic_order": "none"}, "notes_on_the_results": {"notes": ["Within 1.5 eV of the Fermi level the density of states, per eV and atom and averaged over about 0.1 eV, is highest (2.87) at −1.35 eV. It stays above half of that from −1.58 to −0.93 eV, which reaches beyond those 1.5 eV. Within 1.5 eV of the Fermi level it is lowest (0.13) at +0.90 eV."]}, "run_times": {"this_property": ["Our DFT code, r²SCAN single point with density of states (6 atoms, 9×9×9 k-mesh, 17×17×17 k-mesh for the density of states): 22 s on 4 vCPUs (AMD EPYC)."]}}